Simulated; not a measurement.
{"formula": "Cs2Li12Te7", "space_group": "P-3", "property": "relaxed structure and formation energy", "method": {"name": "r²SCAN+rVV10", "program": "dft"}, "notes": ["A learned potential took the relaxation's first steps, and DFT finished it. No distortion of lower symmetry was looked for, except any that an order of spins or orbitals brings, so the crystal may be unstable against one.", "The values with spin–orbit coupling rest on a further run, with no atom moved. All the others leave it out.", "The hull is built from a list of measured and predicted phases of these elements, in the same method. Most of those were relaxed by a learned potential and then loosely by DFT, which in a few left the potential's cell as it was.", "A label such as Li1 counts that element's sites, in the structure's order.", "The formation energy is relative to bcc Cs, bcc Li and trigonal Te.", "Our list of phases has no other structure of this formula, so none was compared.", "The gap in r²SCAN+rVV10 is typically 20 to 30% too narrow, by our tests."], "values": {"formation_energy_eV_per_atom": -1.177, "energy_above_hull_meV_per_atom": 28, "cohesive_energy_eV_per_atom": 3.01, "band_gap_eV": 2.92, "gap_is_direct": false, "least_direct_gap_eV": 3.04, "density_g_per_cm3": 3.93, "volume_Å3_per_atom": 24.99, "magnetic_order": "none", "formation_energy_with_spin_orbit_eV_per_atom": -1.171, "band_gap_with_spin_orbit_eV": 2.84, "least_direct_gap_with_spin_orbit_eV": 2.97, "dimensions_of_bonding": 3, "is_polar": false, "nearest_neighbours_Å": {"Li–Te": 2.72, "Cs–Te": 3.74}, "neighbours": {"Cs": "6 Te at 3.74 Å and 6 Li (3 at 3.74 and 3 at 3.77 Å) [CsTe₆ trigonal prism; 3 more Te at 4.58 Å]", "Li1": "4 Te at 2.80 to 3.01 Å [LiTe₄ tetrahedron, angles 106 to 119°]", "Li2": "4 Te at 2.72 to 3.01 Å [LiTe₄, with angles of 97 to 138°]", "Te1": "6 Li at 2.72 Å", "Te2": "7 Li at 2.80 to 3.01 Å and 2 Cs at 3.74 Å"}, "shortest_distances_of_other_pairs_Å": {"Li–Li": 3.09}, "lowest_mixture_of_other_formulas": [{"formula": "Li2Te", "space_group": "Fm-3m", "share_of_atoms": 0.714, "formation_energy_eV_per_atom": -1.178, "structure_is_from": "the Materials Project"}, {"formula": "CsLiTe", "space_group": "P4/nmm", "share_of_atoms": 0.286, "formation_energy_eV_per_atom": -1.271, "structure_is_by_analogy": true}], "energy_above_that_mixture_meV_per_atom": 28}, "structure": {"cell": {"a": 11.456, "c": 4.618}, "sites": [["Cs", "2d", "1/3", "2/3", 0.2446], ["Li", "6g", 0.0573, 0.4299, 0.7512], ["Li", "6g", 0.121, 0.2507, 0.236], ["Te", "1a", 0, 0, 0], ["Te", "6g", 0.0941, 0.6989, 0.743]], "relaxed_in": "r²SCAN+rVV10", "before_relaxation": {"source": "a calculated one from the Alexandria database", "space_group": "P-3", "cell": {"a": 11.55, "c": 4.645}, "sites": [["Cs", "2d", "1/3", "2/3", 0.245], ["Li", "6g", 0.0563, 0.4291, 0.7518], ["Li", "6g", 0.1207, 0.2504, 0.2363], ["Te", "1a", 0, 0, 0], ["Te", "6g", 0.0947, 0.6998, 0.743]]}}, "notes_on_the_results": {"notes": ["Through its 4 Te, Li1 shares edges with 5 Li, and corners with 14 Li (Li–Te–Li 110 to 146°). Through its 4 Te, Li2 shares edges with 5 Li, and corners with 13 Li (Li–Te–Li 74 to 180°). That count leaves out Cs.", "The relaxed crystal is itself among the listed phases, one from Alexandria.", "No moments survive from a start with parallel spins.", "The band gap is indirect, from Γ to L. The least direct gap lies at Γ."], "on_the_method": {"known_error": "On compounds with a large volume per atom in our tests, it missed measured formation enthalpies by 0.06 eV per atom and volumes by 1.7% on average. Its competing phases and elements may have used any of our builds. Put on one zero, their energies agreed within 0.13 meV per atom in nine of ten, but about one magnetic run in fifty ended in another state."}}, "run_times": {"relaxation_and_ground_state": ["The learned potential PET-MAD, first guess at the structure, which DFT may not use (21 atoms): 10 s on 4 vCPUs (AMD EPYC).", "r²SCAN+rVV10 single point, 2 runs (21 atoms): 8 s (20 k-points, spin-polarised) and 8 s (81 k-points) on 16 vCPUs (Intel Xeon).", "r²SCAN+rVV10 single point (21 atoms, 20 k-points): 18 s on 4 vCPUs (Intel Xeon).", "r²SCAN+rVV10 relaxation (21 atoms, 20 k-points, 4 steps): 9 s on 16 vCPUs (Intel Xeon).", "r²SCAN+rVV10 single point with band energies, 2 runs (21 atoms, 20 k-points): 16 s (bands at 39 k-points) and 19 s (bands at 57 k-points) on 16 vCPUs (Intel Xeon).", "r²SCAN+rVV10+SOC single point with band energies (21 atoms, 20 k-points, bands at 10 k-points): 22 s on 16 vCPUs (Intel Xeon).", "Together these used 24 vCPU-minutes."]}}